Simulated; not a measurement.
{"formula": "Ni4Pt7", "space_group": "P-1", "property": "band gap", "method": {"name": "HSE06, without phonons or spin–orbit coupling", "program": "dft", "known_error": "In our tests HSE06 closed several narrow gaps, of up to 0.3 eV, and an optical one of 0.75 eV. A zero can also be false where the real crystal has a lower symmetry."}, "notes": ["The remaining notes are on the crystal's structure and ground state.", "r²SCAN can give a metal moments that are too large, or that the real one lacks, and can choose the wrong order."], "structure": {"cell": {"a": 4.627, "b": 4.706, "c": 7.163, "alpha": 95.98, "beta": 90.16, "gamma": 99.33}, "sites": [["Ni", "2i", 0.0936, 0.5437, 0.1839], ["Ni", "2i", 0.1842, 0.0929, 0.3641], ["Pt", "1a", 0, 0, 0], ["Pt", "2i", 0.2625, 0.6436, 0.5451], ["Pt", "2i", 0.3623, 0.1808, 0.7237], ["Pt", "2i", 0.4466, 0.7196, 0.9079]], "relaxed_in": "r²SCAN", "starting_structure": "a calculated one from the Alexandria database"}, "values": {"band_gap_eV": 0.0}, "ground_state": {"method": "r²SCAN", "program": "dft", "energy_above_hull_meV_per_atom": 41, "band_gap_eV": 0.0, "band_gap_with_spin_orbit_eV": 0.0, "magnetic_order": "ferromagnetic"}, "notes_on_the_results": {"notes": ["Neither spin has a gap at the Fermi level in HSE06."]}, "run_times": {"this_property": ["HSE06 single point with band energies (11 atoms, 108 k-points, bands at 16 k-points, spin-polarised): 22 min on 16 vCPUs (AMD EPYC).", "HSE06 single point (11 atoms, 108 k-points, spin-polarised): 21 min on 16 vCPUs (AMD EPYC).", "Together these used 11 vCPU-hours."]}}